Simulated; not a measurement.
{"property": "core-level binding energies and their shifts (XPS)", "surface": "bare monoclinic HfO₂(-111)", "species": "XeF2 (xenon difluoride), adsorbed whole. 1 of its F is bonded to 1 Hf of the surface.", "structure_from": "r²SCAN+rVV10 in our DFT code relaxed it, after a search with a learned potential. It's the lowest structure found in which the adsorbate stays whole, but the search also met a lower product of a reaction. In that functional it lies at -0.98 eV from the clean slab and the free adsorbate.", "series": ["Core levels after adsorption of fluorinating gases on bare monoclinic HfO₂(-111), changing the gas", "Core levels after adsorption of XeF2 on bare oxides, changing the oxide", "Core levels after adsorption of XeF2 on monoclinic HfO₂(-111), changing how the surface is ended"], "slab": "The slab was cut from the bulk crystal, with 3 trilayers, of which the lowest is held. Its back is bare and relaxed. Here its cell has 72 O, 36 Hf, Xe and 2 F in all, on 1.31 nm², which makes 0.76 of the added species per nm².", "definition": "A binding energy is the energy that takes one electron out of that atom's core shell, with the other electrons relaxed and the nuclei held, as in the main line of an X-ray photoelectron spectrum (XPS). It counts from the clean face's vacuum level, with the substrate's own lines held where they are on the clean face, as spectra are aligned in practice. A measured spectrum counts from the sample's Fermi level, and so lies several eV lower, so it's the distances between the lines here, the substrate's included, that compare with one. A shift is this line less the other, so that a positive one is a higher binding energy. Its initial-state part is the change in the depth of the shell's Kohn–Sham level without a hole, and its final-state part is the rest, which is negative where the hole is better screened. Satellites, multiplets and vibrations are left out.", "method": "Plane-wave PAW DFT in VASP 6.6.1, in r²SCAN, HSE06 and PBEsol, all on that one structure, with a cutoff of 450 eV, real-space projectors, Gaussian smearing of 0.05 eV, the Γ point, and the Coulomb kernel cut off across the vacuum. The PAW files are O, Hf_sv_GW, Xe_GW and F. Each energy is the difference of two self-consistent total energies, with and without the hole (ΔSCF). The hole is spherical and has no spin, and the rest of the core is frozen. The runs have no spin. The electron leaves the slab. Our own classical correction turns the thin slab, with a hole in every cell, into a thick solid with one hole. It treats the hole as a charge in a layered dielectric (after Komsa and Pasquarello, Phys. Rev. Lett. 110, 095505, 2013), whose permittivity is the slab's own answer to a field in r²SCAN. With a hole the bands' fillings are held, with few or no empty bands, so VASP's warnings of too few bands and of their order are expected. The energy is minimised until a step gains under 3 meV, or for at most 16 steps (twice, if those still gain over 30), in PBEsol from the ground state's orbitals, and then in each other functional from the last one's. That aims at the state which grows out of the ground state, though where the hole pulls an empty level down, electrons can drift into it. Charges are Bader's, from critic2, and count the hole's own. They're only a rough guide to a shift, since a hole makes its atom's basin swell, and the border between two atoms of one element moves easily. So a species' gain of Bader electrons overstates what the hole draws from the slab, most of all where its atom is bonded to the surface. A bond here is a distance within about 0.4 Å of the sum of two covalent radii.", "scale": "The calculation gives only differences, so each functional is made to match one measured line of each element, which no shift depends on: F 1s at 694.31 eV in HF gas (as given by Beach, 1985); Xe 3d5/2 at 676.7 eV in Xe gas (as given by Schippers et al., 2014); Hf 4f7/2 at 14.2 eV from the Fermi level in hafnium (as given by the X-Ray Data Booklet), with HSE06 made to match r²SCAN on HfCl4 gas instead; O 1s at 539.9 eV in H2O gas (as given by Ozaki et al., 2016). ", "known_errors": "Our lab check was on OH, water and small molecules on oxides, half of them on TiO₂. r²SCAN missed 14 measured shifts between two lines of one element in one sample by 0.30 eV on average, or 11% of their mean size (HSE06 by 0.31 eV and PBEsol by 0.29 eV), and by 1.1 at most, and had the right sign in 14 of the 14 of 0.2 eV or more. It missed 4 distances between lines of unlike elements by 0.34 eV on average, or 0.16% (HSE06 by 0.26 eV and PBEsol by 0.53 eV), and by 0.5 at most. That met our own marks. It had no case like this one, with such a species on this sort of substrate, so these values' errors may be larger. A transition metal's own line in a compound is less sure: r²SCAN missed 6 measured shifts of Ti, Cr, Fe and Co between gases by 0.45 eV on average, or 18% (HSE06 by 0.30 eV). The scale of Hf is set in a metallic crystal, and carries over to other materials less well. On such scales r²SCAN's binding energies of gases were off from measurements by -0.1 to +0.1 eV for Sn, -1.2 to -0.3 eV for Ti, -1.1 to -0.3 eV for Cr, +0.3 to +0.4 eV for Fe and +0.2 to +0.9 eV for Co (at most 0.3%), and no other element was tested. A distance between such a line and another element's has that error too, and shifts between like compounds should be surer. On the molecules by which we chose the PAW files, r²SCAN's shifts differed on average from those of all-electron PySCF, whose whole core relaxes, by 0.03 eV for F (3%; 8 molecules; 0.01 eV in the final-state part alone), 0.04 eV for Xe (1%; 2 molecules; 0.05 eV in the final-state part alone), 0.04 eV for Hf (2%; 3 molecules; 0.25 eV in the final-state part alone) and 0.03 eV for O (2%; 8 molecules; 0.05 eV in the final-state part alone). In tests on a few insulators and semiconductors, a line moved by 0.03 eV on average and 0.16 at most with the holes twice as far apart, at the same coverage (21 holes, in PBEsol); by 0.03 eV on average and 0.10 at most with a thicker slab (9 holes, in PBEsol); by 0.01 eV on average and 0.08 at most with a finer k-mesh (15 holes, in PBEsol); by 0.03 eV on average and 0.13 at most with a cutoff of 600 eV and exact projectors (9 holes, in r²SCAN). Between our thin slabs of one compound, the distance of the substrate's own lines from each other varies by up to about 0.4 eV (0.7 in SrTiO₃). No shift of a surface species from a free molecule was checked against measurements, and such a one also has the error of the face's vacuum level. The lines are for this coverage, and include the field of the species in the other cells. In three PBEsol tests outside metals, a quarter of the coverage moved a line by 0.14 to 0.37 eV, or 14 to 27% of the species' change to the vacuum level. A line also depends on its structure: bonds 0.02 Å shorter moved one molecule's Hf 4f by 0.22 eV.", "substrate": {"about": "Its own lines are of a hole on one atom near the clean slab's middle, which is only 4 Å under its outermost atoms, moved by their initial-state shifts to the mean of that element's atoms there.", "binding_energy_eV": {"Hf 4f7/2": {"r²SCAN": 21.57, "HSE06": 21.54, "PBEsol": 21.24}, "O 1s": {"r²SCAN": 535.48, "HSE06": 535.48, "PBEsol": 535.65}}, "standard_deviation_of_those_atoms'_levels_in_r²SCAN_eV": {"Hf": 0.1, "O": 0.33}, "electronic_permittivity_in_the_slab's_middle_in_r²SCAN": 4.5, "change_of_the_vacuum_level_from_the_clean_face's_in_r²SCAN_eV": -0.41}, "lines": [{"line": "F 1s", "atom": "F1", "which_is": "F in XeF2, bonded to Xe, and to Hf of the surface", "atoms_like_it_with_itself": 1, "bond_lengths_ang": {"Xe": [2.1], "surface Hf": [2.24]}, "height_over_the_clean_face's_outermost_heavy_atom_ang": 0.8, "doubt": "Its energy was slow to settle, probably as electrons drifted into a level that the hole pulls down. So every functional's value may include some or all of that transfer, and a measured line may be split, or lie higher. ", "binding_energy_eV": {"r²SCAN": 690.89, "HSE06": 690.95, "PBEsol": 690.91}, "shifts": [{"from": "free XeF2's F bonded to Xe", "eV": {"r²SCAN": -0.46, "HSE06": -0.27, "PBEsol": -0.55}, "initial-state_part_in_r²SCAN_eV": 1.38, "final-state_part_in_r²SCAN_eV": -1.84}], "in_r²SCAN": {"bader_charge_without_and_with_the_hole_e": [-0.67, -0.02], "species'_gain_of_bader_electrons_with_the_hole": 0.34, "correction_for_the_hole's_images_already_included_eV": 2.43}}, {"line": "Xe 3d5/2", "atom": "Xe2", "which_is": "Xe in XeF2, bonded to 2 F", "atoms_like_it_with_itself": 1, "bond_lengths_ang": {"F": [1.96, 2.1]}, "height_over_the_clean_face's_outermost_heavy_atom_ang": 2.1, "binding_energy_eV": {"r²SCAN": null, "HSE06": null, "PBEsol": null}}, {"line": "F 1s", "atom": "F3", "which_is": "F in XeF2, bonded to Xe", "atoms_like_it_with_itself": 1, "bond_lengths_ang": {"Xe": [1.96]}, "height_over_the_clean_face's_outermost_heavy_atom_ang": 3.3, "rerun": "So r²SCAN and HSE06 were run again from r²SCAN's own ground state, which stops sooner, with less of that transfer, and those are the values here. Where a transfer is real, the first value may be the better one. PBEsol's correction for the images takes the new dipole too. At first r²SCAN gave 690.24 eV.", "doubt": "Its energy was slow to settle, probably as electrons drifted into a level that the hole pulls down. So every functional's value may include some or all of that transfer, and a measured line may be split, or lie higher. ", "binding_energy_eV": {"r²SCAN": 690.62, "HSE06": 690.78, "PBEsol": 690.51}, "shifts": [{"from": "free XeF2's F bonded to Xe", "eV": {"r²SCAN": -0.73, "HSE06": -0.44, "PBEsol": -0.95}, "initial-state_part_in_r²SCAN_eV": 1.37, "final-state_part_in_r²SCAN_eV": -2.1}], "in_r²SCAN": {"bader_charge_without_and_with_the_hole_e": [-0.55, 0.04], "species'_gain_of_bader_electrons_with_the_hole": 0.55, "correction_for_the_hole's_images_already_included_eV": 2.61}}, {"line": "Hf 4f7/2", "atom": "Hf4", "which_is": "surface Hf bonded to 6 O, and to F of the species", "atoms_like_it_with_itself": 1, "bond_lengths_ang": {"O": [2.07, 2.1, 2.11, 2.13, 2.16, 2.17], "species F": [2.24]}, "height_over_the_clean_face's_outermost_heavy_atom_ang": -1.4, "binding_energy_eV": {"r²SCAN": 21.75, "HSE06": 21.74, "PBEsol": 21.41}, "shifts": [{"from": "the substrate's own line", "eV": {"r²SCAN": 0.18, "HSE06": 0.2, "PBEsol": 0.17}, "initial-state_part_in_r²SCAN_eV": 0.09, "final-state_part_in_r²SCAN_eV": 0.09}], "in_r²SCAN": {"bader_charge_without_and_with_the_hole_e": [2.65, 2.8], "correction_for_the_hole's_images_already_included_eV": 2.21}}], "agreement_of_the_functionals": {"shifts_whose_sign_they_agree_on": 3, "shifts_whose_sign_they_disagree_on": 0, "their_mean_span": "0.27 eV, or 60% of the shifts' mean size"}, "clean_face's_top_atoms'_binding_energies_in_r²SCAN_eV": ["Hf bonded to 6 O, 1.4 Å deep: 21.67", "Hf bonded to 7 O, 1.4 Å deep: 21.33"], "structure": {"about": "In Å, with z along the outward normal. The atoms with lines are numbered, and the rest of the species and the slab's nearest atoms follow.", "cell_ang": [[11.87, 0.0, 0.0], [-4.945, 11.033, 0.0], [0.0, 0.0, 23.0]], "atoms": ["F1 0.00 0.00 0.00", "Xe2 0.66 -1.55 1.26", "F3 1.26 -2.95 2.49", "Hf4 0.30 0.10 -2.22", "O -1.69 -0.46 -2.05", "O 1.50 1.64 -2.97", "O 0.72 -1.90 -2.78", "O -0.85 1.88 -1.97", "O 2.26 -0.35 -1.44", "O -0.08 0.02 -4.35", "O -1.34 -2.91 -0.85", "Hf 1.06 -1.81 -4.88", "Hf -2.85 1.31 -2.05", "Hf 1.22 1.62 -5.12", "Hf 0.36 3.54 -2.27", "Hf 3.39 1.56 -1.77", "Hf 2.78 -2.36 -2.03", "O 2.34 -0.23 -5.05", "O 1.57 -3.88 -1.28"]}, "run_times": ["the ground state of a slab in VASP, in PBEsol and then r²SCAN and then HSE06, with its answer to a field (111 atoms): 2,409 s on 16 vCPUs (AMD EPYC).", "a core hole of a slab in VASP, in PBEsol and then r²SCAN and then HSE06, 4 runs (111 atoms): 1,595 to 2,481 s each on 16 vCPUs (AMD EPYC, Intel Xeon).", "a core hole of a slab in VASP, in r²SCAN and then HSE06 (111 atoms): 1,925 s on 16 vCPUs (Intel Xeon)."]}